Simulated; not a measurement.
{"formula": "Cs2NaNbOF5", "space_group": "I4mm", "property": "magnetic ground state among collinear orders", "method": {"name": "r²SCAN", "program": "dft", "known_error": "On insulators without a U in our tests, it told rightly whether a magnet has a net moment or is an antiferromagnet in 124 of 135, missed measured ordered moments by 0.4 μB on average, and gave an order to 9 of 22 that really have none. Its competing phases and elements may have used any of our builds. Put on one zero, their energies agreed within 0.13 meV per atom in nine of ten, but about one magnetic run in fifty ended in another state."}, "notes": ["The moments are spins alone, and a site's is that within a sphere whose radius is about 0.4 of its atom's shortest bond. That holds only a third to three quarters of a 4d or 5d ion's spin."], "caution": "Some of these results are doubtful; see the notes after them.", "values": {"magnetic_order": "antiferromagnetic", "kind_of_order_is_decided_in_this_method": false, "net_moment_μB_per_formula_unit": 0.0, "site_moments_μB": {"Nb": [0.39, -0.39], "O": [0.05, -0.05]}, "list_of_orders": [{"order": "the ground state's order (spins opposed in half of the Nb–Nb pairs at 6.26 Å and all at 6.32 Å)", "energy_meV_per_magnetic_atom": -0.4}, {"order": "spins opposed in half of the Nb–Nb pairs at 6.26 Å and half at 6.32 Å", "energy_meV_per_magnetic_atom": -0.2}, {"order": "spins opposed in all of the Nb–Nb pairs at 6.26 Å and none at 6.32 Å", "energy_meV_per_magnetic_atom": 0.0}, {"order": "parallel spins", "energy_meV_per_magnetic_atom": 0}]}, "structure": {"cell": {"a": 6.323, "c": 8.754}, "sites": [["Cs", "4b", 0, 0.5, 0], ["Na", "2a", 0, 0, 0.247], ["Nb", "2a", 0, 0, 0.7674], ["O", "2a", 0, 0, 0.9704], ["F", "2a", 0, 0, 0.5226], ["F", "8c", 0.2326, 0.2326, 0.7436]], "relaxed_in": "r²SCAN", "starting_structure": "a calculated one from the Open Quantum Materials Database"}, "ground_state": {"method": "r²SCAN", "program": "dft", "energy_above_hull_meV_per_atom": 10}, "notes_on_the_results": {"notes": ["By their coarse meshes of k-points, the list's energies can be several meV off.", "The lowest orders that were compared lie within 1 meV per magnetic atom of each other, so in this method the crystal would order only below about 10 K, if at all, unless other pairs of spins couple more strongly.", "The magnetic order is undecided, since the lowest states are too close to rank with confidence. One of them has a net moment of 1.0 μB per formula unit, and the values are for another. Spins are opposed in half of the Nb–Nb pairs at 6.26 Å and in all at 6.32 Å. The spins form alternating (110) layers, 4.5 Å apart. With its spins parallel, the net moment is 1.00 μB per formula unit, which counts the spin outside the spheres too.", "This is the lowest state found from five collinear starts. The list's distances and energies, per Nb, are from rougher runs with fewer k-points, on the structure relaxed from parallel spins. With the full k-points, and relaxed only where that promised a gain, this state lies 0.4 meV per Nb below parallel spins. Relaxing this order promised next to no gain, so its structure is the one to which the parallel start relaxed. The gap depends on the order: in r²SCAN and on the same k-points, another state, with a net moment of 1.0 μB per formula unit, has a gap that is 0.08 eV narrower. The list leaves out the state without moments, which lies at +542.", "Without a U, the gap in r²SCAN of a compound with moments on an open d shell can be several times too narrow."]}}